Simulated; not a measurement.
{"formula": "MnCoRuAl", "space_group": "F-43m", "property": "optical response and colour of a metal", "method": {"name": "r²SCAN", "program": "dft", "known_error": "In our tests on 21 metals, its reflectance near 633 nm missed the measured one by 4 percentage points in the median, but by 19 to 28 in copper, TiN and AuAl₂, and in an earlier test by 38 in VN."}, "notes": ["The spectrum is that of independent particles, without local fields or spin–orbit coupling. The free electrons' damping isn't calculated, but taken as 0.1 eV. The transitions between bands are smeared by 0.1 eV, and their lifetimes, which would smooth peaks and dips, are left out.", "A reflectance is a flat surface's at normal incidence, and the colour is that of its mirror reflection in daylight. They and ε are means over polarisations. The film is free-standing and has that mean ε, and the sunlight is AM1.5G. The sphere is far smaller than the wavelength, and a value for a range is a mean over photon energy. The dip is the lowest clear local minimum from 390 to 750 nm, and its place is only rough.", "These are the figures of the magnetic order that is given, and can change much with that order. The plasma energy and colour can be far off if the moments are false. Its magnetic order, with its orbitals, has less symmetry than the structure, and so adds to any difference between polarisations. Domains, or warmth, would average that part out.", "The lowest plasmon is taken as the first energy at which ε₁ rises through zero with an ε₂ under 2, or under 5 if that zero is sharp. The strongest peak of energy loss can lie far higher. Over 8 eV ε₁ often grazes zero, so the plasmon can be many eV wide, and another zero could have counted. Its energy hasn't been tested against measurement.", "The remaining notes are on the crystal's structure and ground state.", "r²SCAN puts the magnetic metals Cr, Fe and Co too low in energy beside many of their compounds, so one that has been made can seem unstable, most of all where that element is among its competing phases.", "r²SCAN can give a metal moments that are too large, or that the real one lacks, and can choose the wrong order."], "caution": "The crystal's structure or ground state is in some doubt; see the notes after the results.", "structure": {"cell": {"a": 5.863}, "sites": [["Mn", "4a", 0, 0, 0], ["Co", "4c", 0.25, 0.25, 0.25], ["Ru", "4d", 0.75, 0.75, 0.75], ["Al", "4b", 0.5, 0.5, 0.5]], "relaxed_in": "r²SCAN", "starting_structure": "a calculated one from the Open Quantum Materials Database"}, "values": {"unscreened_plasma_energy_of_free_electrons_eV": 3.21, "polarisation_of_plasmon_and_onset": "in the direction in which the crystal conducts best", "lowest_plasmon_eV": 18.98, "interband_onset_eV": null, "reflectance_percent": {"450 nm": 52, "550 nm": 52, "633 nm": 53, "650 nm": 52}, "permittivity_at_633_nm": {"ε1": 15, "ε2": 26}, "dip_in_reflectance": {"wavelength_nm": 690, "reflectance_percent": 50}, "interband_ε2": {"0.5 eV": 57, "0.75 eV": 31, "1 eV": 23, "1.25 eV": 22, "1.5 eV": 23, "2 eV": 27, "3 eV": 25, "5 eV": 6.8}, "colour_CIELAB": {"L*": 78, "a*": 0, "b*": 0, "C*": 0}, "sunlight_absorbed_by_an_opaque_piece_percent": 45, "daylight_through_a_10_nm_film_percent": 17, "width_of_hyperbolic_range_eV": null, "absorption_of_a_small_sphere_in_water_um2_per_um3": {"400 to 700 nm": 9.3, "700 to 1350 nm": 4.5}, "mean_interband_ε2_from_800_to_2500_nm": 29}, "ground_state": {"method": "r²SCAN", "program": "dft", "energy_above_hull_meV_per_atom": 47, "magnetic_order": "antiferromagnetic"}, "notes_on_the_results": {"notes": ["The free electrons' plasma energy is 3.21 eV (3.8 at 44° from b, 3.8 at 35° from c and 1.2 at 55° from c). The plasmon is given for light polarised in the direction in which the crystal conducts best. That polarisation's ε₁ first rises through zero at 1.10 eV, but with an ε₂ of 22 that is too damped to count as a plasmon. The lowest zero that is sharp, or has little loss, is the plasmon at 18.98 eV.", "Up to 8 eV, the mean ε₂ of the transitions between bands has a local peak of 58 at 0.5 eV. For light polarised in the direction in which the crystal conducts best, the ε₂ of the transitions between bands is already over 1 at 0.3 eV, the lowest energy that is looked at, so no onset is given. A clear window, in which it stays under 1 just above the plasmon, is looked for only where the plasmon lies under 5 eV.", "At 633 nm, depending on the polarisation, the reflectance runs from 52 to 56%, a contrast of 4 points.", "The absorption of a small sphere of it in water has no strong, clear peak between 0.5 and 5 eV, but rises to 78 μm² per μm³ by 5 eV. The sphere's plasmon needs ε₁ near −3.5 and a small ε₂.", "From 0.3 eV, the lowest energy that is looked at, to 1.09 eV, ε₁ is negative for one polarisation and positive for another, and that is the widest of several such stretches. But to count as hyperbolic it has to be larger in size than ε₂ in both, and no such range is 0.05 eV wide. Within that stretch it comes nearest at 0.30 eV, where ε is −67 + 105i at 45° from b and 30 + 20i at 55° from c.", "The order of its spins splits polarisations that the structure makes alike, so its contrast between polarisations and any hyperbolic range may owe something to that order, and aren't given as values.", "The remaining notes are on the crystal's structure and ground state.", "In its magnetic order, a distortion strains the crystal by up to 0.8% and shifts atoms by up to 0.04 Å, which is averaged out in the structure that is given."]}, "run_times": {"this_property": ["r²SCAN single point with independent-particle optics (8 atoms, 864 k-points, 115 bands, k·p interpolation between the k-points, spin-polarised): 4.2 min on 4 vCPUs (AMD EPYC)."]}}